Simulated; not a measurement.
{"formula": "La2MgNi3Ga4", "space_group": "P-4m2", "property": "orbital make-up of the electronic states", "method": {"name": "r²SCAN, with Löwdin's projections of the states", "program": "our DFT code", "known_error": "In our tests on 61 crystals, our DFT code and VASP agreed within 0.05 eV on a centre and 1 point on a share nine times in ten, but another choice of orbitals often changes a share by 10 to 60% of itself, and typically moves a centre by 0.1 eV, or by 0.3 for an early metal's d and 0.7 for a metal's p."}, "notes": ["Our DFT code projects the states on free atoms' orbitals, made orthogonal by Löwdin's method, and our own script averages over energy, so counts and shares are approximate.", "A shell's centre is the mean energy of the middle 80% of its filled states, over all its element's atoms, and its marks are the means around their 10% and 90% points. Its count includes its share of the bonds, so a formally empty shell has one too.", "Energies are from the Fermi level, and states are counted down to −12 eV, or −17 for La 5d, Ga 4s and Ga 4p. A shell may have gaps between its marks, so its centre is a mean and needn't be a level. Weight in a distant band can pull a mark far out, and the centre too.", "Densities of states are of both spins, and are converged to about 5%, except beside narrow peaks and in dips. Those at the Fermi level are averaged over about 0.1 eV, so beside a steep edge they take in its tail.", "The rest of the states lies in shells that aren't named, such as most elements' outer s, or in no orbital, as between the atoms. Most metals' empty p shells aren't projected on, so their neighbours' counts and shares take in part of that weight.", "The d shell of La is wide enough to take in part of the neighbours' states, so its weight in the filled states and at the Fermi level can be too high.", "The f shell of La is empty in the free atom, so its count is mixed in from other states, and its weight in the filled states and at the Fermi level depends much on the projection."], "structure": {"cell": {"a": 4.193, "c": 10.567}, "sites": [["La", "2g", 0, 0.5, 0.267], ["Mg", "1a", 0, 0, 0], ["Ni", "1b", 0.5, 0.5, 0], ["Ni", "2g", 0, 0.5, 0.6219], ["Ga", "1c", 0.5, 0.5, 0.5], ["Ga", "1d", 0, 0, 0.5], ["Ga", "2g", 0, 0.5, 0.8503]], "relaxed_in": "r²SCAN", "starting_structure": "a calculated one from the Alexandria database"}, "values": {"filled_shells": {"La 5d": {"electrons_per_atom": 2.2, "centre_eV": -2.31, "lower_mark_eV": -6.6, "upper_mark_eV": -0.2}, "La 4f": {"electrons_per_atom": 0.2, "centre_eV": -1.46, "lower_mark_eV": -4.2, "upper_mark_eV": -0.2}, "Ni 3d": {"electrons_per_atom": 8.9, "centre_eV": -1.65, "lower_mark_eV": -2.6, "upper_mark_eV": -0.8}, "Ga 4s": {"electrons_per_atom": 1.3, "centre_eV": -6.34, "lower_mark_eV": -8.3, "upper_mark_eV": -2.6}, "Ga 4p": {"electrons_per_atom": 2.4, "centre_eV": -2.39, "lower_mark_eV": -7.2, "upper_mark_eV": -0.3}}, "states_at_the_fermi_level_per_eV_per_atom": 0.68, "mean_states_per_eV_per_atom_in_ranges_from_the_fermi_level": {"−1.5 to 0 eV": 1.12, "−0.3 to 0 eV": 0.82, "0 to 0.3 eV": 0.67, "0 to 1.5 eV": 0.45}, "shares_at_the_fermi_level_percent": {"Ga 4p": 39, "Ni 3d": 26, "La 5d": 24, "La 4f": 2, "Ga 4s": 2, "the rest": 7}, "states_at_the_fermi_level_per_eV_per_atom_of_its_element": {"La 5d": 0.82, "La 4f": 0.079, "Ni 3d": 0.58, "Ga 4s": 0.028, "Ga 4p": 0.67}}, "ground_state": {"method": "r²SCAN", "program": "our DFT code", "energy_above_hull_meV_per_atom": 74, "magnetic_order": "none"}, "notes_on_the_results": {"notes": ["Within 1.5 eV of the Fermi level the density of states, per eV and atom and averaged over about 0.1 eV, is highest (2.87) at the lower end of that range. Within 1.5 eV of the Fermi level it is lowest (0.28) at +1.35 eV."]}, "run_times": {"this_property": ["Our DFT code, r²SCAN single point with density of states (10 atoms, 324 k-points, 1,792-point k-mesh for the density of states): 36 s on 16 vCPUs (AMD EPYC)."]}}